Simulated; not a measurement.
{"formula": "BaSr3S4", "space_group": "P4/mmm", "property": "lattice thermal conductivity", "of": {"temperature_K": 300}, "method": {"name": "the phonons' Boltzmann equation with three-phonon, four-phonon and isotope scattering, and wave-like tunnelling between branches, on forces from r²SCAN+rVV10", "program": "The DFT code, phono3py 4.13 and FourPhonon 1.3, with our own scripts for the force constants", "known_error": "In our test of r²SCAN near 300 K on 44 crystals that are bonded in three dimensions, it lay typically 13% above single crystals' measured values and 50% above polycrystals', and one in ten was off by a factor of 2."}, "notes": ["Ba and Sr are ordered here on sites with like surroundings, over which a real sample may mix them at random. The conductivity is the ordered model's. Scattering by disorder is left out, so the disordered alloy's may be several times lower, above all where it mixes unlike masses.", "The conductivity is a mean over directions, for the perfect lattice as it is at 0 K, whether or not that survives to this temperature.", "The force constants were fitted to the forces in 90 randomly displaced supercells, with Born charges found by perturbation theory with r²SCAN.", "The strongest bonds set the cubic forces' share, which says little of a loosely held atom.", "The carriers' medians are weighted by the heat that each mode carries, and that of the free path needn't be the product of the other two. These medians follow whichever modes still carry the heat, so more scattering can raise them.", "Branches are counted from the lowest at each wavevector.", "The phonons' mesh has 1,445 wavevectors, and a listed mode's share of the heat is that of all its equivalent wavevectors together. The modes nearest Γ also stand for the longer waves that the mesh misses, so their shares, and those of the lowest frequencies, depend on the mesh.", "Tunnelling between branches is in the conductivity, and is left out of the shares of the heat and of the medians.", "The grains' walls are taken to scatter every phonon. The values by axis within one grain include tunnelling.", "An element's sites are numbered in the order in which the structure lists them.", "Wavevectors q are in the reciprocal axes of the conventional cell.", "The remaining notes are on the crystal's structure and ground state.", "The gap in r²SCAN+rVV10 is typically 20 to 30% too narrow, by our tests."], "caution": "The crystal's structure or ground state is in some doubt; see the notes after the results.", "values": {"conductivity_W_per_m_K": 6.7, "conductivity_by_axis_W_per_m_K": {"a": 7.5, "b": 7.5, "c": 5.1}, "isotopically_pure_conductivity_W_per_m_K": 6.8, "conductivity_in_100_nm_grains_W_per_m_K": 3.8, "conductivity_by_axis_within_one_100_nm_grain_W_per_m_K": {"a": 4.3, "b": 4.3, "c": 2.7}, "frequency_below_which_heat_is_carried_in_100_nm_grains_cm-1": {"50%": 74, "90%": 131}, "percent_of_heat_by_the_lowest_three_branches_in_100_nm_grains": 50, "lattice_thermal_diffusivity_mm2_per_s": 4.9, "isochoric_heat_capacity_MJ_per_m3_K": 1.37, "heat_carriers": {"median_free_path_nm": 47, "median_speed_km_per_s": 2.4, "median_lifetime_ps": 18, "percent_of_heat_capacity_that_carries_half_the_heat": 1.4}, "frequency_below_which_heat_is_carried_cm-1": {"50%": 50, "90%": 119}, "percent_of_heat_by_frequency_cm-1": {"0 to 20": 16, "20 to 40": 25, "40 to 60": 17, "60 to 80": 15, "80 to 100": 11, "100 to 120": 7, "120 to 140": 6, "over 140": 4}, "percent_of_heat_by_branch": {"1": 35, "2": 18, "3": 15, "4": 5, "5": 5, "6": 2, "7 to 24": 21}, "modes_that_carry_the_most_heat": [{"branch": 1, "at": "q = (1/17, 0, 0)", "equivalent_wavevectors": 4, "frequency_cm-1": 11, "speed_km_per_s": 2.5, "lifetime_ps": 680, "percent_of_heat": 5.3}, {"branch": 1, "at": "q = (1/17, 1/17, 1/5)", "equivalent_wavevectors": 8, "frequency_cm-1": 21, "speed_km_per_s": 2.4, "lifetime_ps": 280, "percent_of_heat": 3.6}, {"branch": 1, "at": "q = (1/17, 1/17, 0)", "equivalent_wavevectors": 4, "frequency_cm-1": 16, "speed_km_per_s": 2.4, "lifetime_ps": 530, "percent_of_heat": 3.4}, {"branch": 3, "at": "q = (1/17, 0, 0)", "equivalent_wavevectors": 4, "frequency_cm-1": 22, "speed_km_per_s": 4.8, "lifetime_ps": 100, "percent_of_heat": 3.0}, {"branch": 2, "at": "q = (1/17, 1/17, 0)", "equivalent_wavevectors": 4, "frequency_cm-1": 16, "speed_km_per_s": 2.4, "lifetime_ps": 380, "percent_of_heat": 2.4}, {"branch": 1, "at": "q = (0, 0, 1/5)", "equivalent_wavevectors": 2, "frequency_cm-1": 14, "speed_km_per_s": 2.5, "lifetime_ps": 460, "percent_of_heat": 2.2}, {"branch": 2, "at": "q = (0, 0, 1/5)", "equivalent_wavevectors": 2, "frequency_cm-1": 14, "speed_km_per_s": 2.5, "lifetime_ps": 460, "percent_of_heat": 2.2}, {"branch": 1, "at": "q = (2/17, 1/17, 0)", "equivalent_wavevectors": 8, "frequency_cm-1": 25, "speed_km_per_s": 2.4, "lifetime_ps": 200, "percent_of_heat": 2.1}], "heat_capacity_weighted_anharmonic_linewidth_percent_of_frequency": 1.7, "cubic_forces_at_classical_thermal_displacements_percent_of_harmonic": 18, "four_phonon_percent_of_heat_carrying_phonons_scattering": 7, "tunnelling_percent_of_conductivity": 2}, "structure": {"cell": {"a": 4.333, "c": 12.228}, "sites": [["Ba", "1a", 0, 0, 0], ["Sr", "1b", 0, 0, 0.5], ["Sr", "2h", 0.5, 0.5, 0.2544], ["S", "1c", 0.5, 0.5, 0], ["S", "1d", 0.5, 0.5, 0.5], ["S", "2g", 0, 0, 0.2568]], "relaxed_in": "r²SCAN+rVV10", "starting_structure": "a calculated one from the Open Quantum Materials Database"}, "ground_state": {"method": "r²SCAN+rVV10", "program": "dft", "energy_above_hull_meV_per_atom": 23, "magnetic_order": "none"}, "notes_on_the_results": {"notes": ["The conductivity would be 9% higher without four-phonon scattering, and unchanged in the relaxation-time approximation.", "Our own correction for the longest sound waves, which phono3py's mesh samples poorly, gives 10% of the conductivity.", "By the fitted force constants, the lowest optical mode at Γ is 54 cm⁻¹, moving the atoms mostly perpendicular to c, with 51% of its kinetic energy on Ba, 31% on Sr (27% on Sr1) and 18% on S; and the lowest mode of the waves that double the cell, at Z, is 32 cm⁻¹, moving the atoms mostly perpendicular to c, with 56% of its kinetic energy on Ba, 25% on Sr (25% on Sr2) and 20% on S (12% on S1). Under 40 cm⁻¹ the fit can be off by tens of cm⁻¹, and can hide a weak instability. A mode can be low because its atoms are heavy, so these shares needn't show which atom is held most loosely.", "A separate calculation of its harmonic spectrum, by frozen waves, found no imaginary mode at its own wavevectors.", "The remaining notes are on the crystal's structure and ground state.", "Another structure of this formula, one from Alexandria in space group Cmmm, lies 7 meV per atom below the crystal."]}, "run_times": {"this_property": ["Drawing of randomly displaced supercells: 1 s on 4 vCPUs (Intel Xeon).", "r²SCAN+rVV10 single point, 94 runs: from 4 s (24 atoms, 12 k-points) to 30 s (40 atoms, 18 k-points) on 16 vCPUs, summing to 15 min.", "r²SCAN DFPT permittivity and Born charges with their ground state (8 atoms, 100 k-points, further k-points of its own for the field's response): 16 s on 16 vCPUs (Intel Xeon).", "phono3py and FourPhonon, phonon Boltzmann transport with three-phonon scattering and randomly sampled four-phonon processes, after a fit of force constants to given forces (8 atoms, 1,445 three-phonon q-points): 3.0 min on 16 vCPUs (Intel Xeon).", "Together these used 4.9 vCPU-hours."]}}